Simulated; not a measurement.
{"material": "amorphous Zn₀.₆Ho₀.₄O₁.₂ on monolayer MoSe₂", "family": "amorphous insulators on monolayer channels", "design": {"channel": "MoSe2", "host": "Zn", "guest": "Ho", "share": 0.4, "nitrogen": 0}, "what": "one periodic stack of amorphous Zn₀.₆Ho₀.₄O₁.₂ and monolayer MoSe₂, with two interfaces", "formula": "Ho26Mo12Zn39H8O82Se24", "method": "A stack is periodic, with one perfect trigonal prismatic sheet of 12 formula units between the two faces of a film of the insulator. The film was melted and quenched alone by the learned potential PET-MAD, with every mass set to 25 u, and four hydrogens on each face, which extra anions balance (two H₂O in an oxide). Restraints kept it within 21 Å, the anions apart, and each hydrogen on an anion near its face. That potential, with D3's dispersion, laid the sheet on the film and set the stack's height. Then r²SCAN+rVV10 relaxed its atoms for up to about eight steps at Γ, and r²SCAN at one other k-point lined up the sheet and the film's middle by the potentials at their atoms. The insulator's edges are medians over 6 cells of the glass alone, which PET-MAD quenched and r²SCAN relaxed. They are from PBE0 with 1/ε∞ of exact exchange, in one snapshot of PET-MAD's zero-point and 300 K vibrations. The sheet is cut from the 2H crystal, as r²SCAN+rVV10 relaxes that. Its edges are the free sheet's in HSE06, each moved as spin–orbit coupling moves r²SCAN's. The code is our DFT code, but for the crystal, the spin–orbit shifts and the glass's ε∞, which are VASP's.", "check_against_measurements": {"summary": "This method failed its check, against 20 barriers for holes by photoemission on MoS₂ and WS₂ of one or more layers. A change of insulator was 1.31 eV off (root mean square), where 0.5 was allowed and predicting no change gives 1.28. The values were 1.0 eV off, and the worst, one each of TiO₂ and ZnO, 2.5 eV. Three changes of channel on silica were 0.95 eV off, against 0.57. Six conduction edges by internal photoemission were from 0.4 eV too low to 1.4 eV too high. These figures are from before hydrogen was tethered to the anions in the melt. The channel's gap, which the barrier for electrons subtracts, is unchecked, as are the density, the permittivity and the bonds.", "properties": {}}, "known_limit": "Where our DFT code holds a lanthanide's 4f shell in the core, it uses pslibrary's PAW files with an added f projector. That projector was set by agreement with VASP, so a repeat in VASP isn't wholly independent.", "caveats": ["The barriers rest on the dipoles of the film's faces, which the potential and the assumed amount of hydrogen set, and the standard errors leave that out. The potential feels no long-range field, and nothing keeps a film unpolarised. So a stack's barriers are for the film's middle, between faces whose own can differ by 2 eV. An insulator that is grown on a sheet may meet it quite differently, and its screening of the sheet's gap isn't included.", "A stack has a gap if r²SCAN gives it over 0.3 eV at its one k-point. The others are averaged in, and the mean is unsound if they are the majority.", "The learned potential treated Ho as Y. DFT has Ho with its 4f shell in the core, so the edges leave out any 4f levels.", "By our own rule, a cell is partly crystallised if its cations' strongest Bragg peak is over half a perfect crystal's. Glassy ones have 0.15 to 0.4 of it, and some lie between.", "The hybrid's gaps of these glasses can miss those of real films by about 2 eV either way. Silica's is 9.9 eV against a measured 8.9 (Afanas'ev and Stesmans, 2000).", "The quick quench leaves defects in some films, such as molecules of water, or silicon with under four anions."], "this_stack": {"electron_barrier_ev": 0.919, "hole_barrier_ev": 1.429, "r2scan_gap_at_one_k_point_ev": 1.946}, "mean_of_all_stacks": {"electron_barrier_ev": 1.346, "hole_barrier_ev": 1.004, "percent_with_a_gap": 100.0}, "partly_crystallised": false, "strongest_bragg_peak_of_the_cations": 0.293, "closest_pair_across_without_hydrogen": {"atoms": "Se–O", "angstrom": 2.94}, "hydrogens_on_no_anion": 0, "oxygens_with_two_or_more_hydrogens": 0, "quench_ps": 15.6, "structure_from_learned_potential": {"lattice_angstrom": [[11.46, 0.0, 0.0], [-5.73, 9.924, 0.0], [0.0, 0.0, 26.668]], "sites_fractional": [["Mo", 0.1587, 0.6741, 0.063], ["Se", 0.825, 0.34, 0.0016], ["Se", 0.8259, 0.3408, 0.1257], ["Mo", 0.3268, 0.0099, 0.0627], ["Se", 0.9916, 0.673, 0.0016], ["Se", 0.9935, 0.6737, 0.1259], ["Mo", 0.1609, 0.1756, 0.0634], ["Se", 0.827, 0.8406, 0.0018], ["Se", 0.8251, 0.8389, 0.1256], ["Mo", 0.3267, 0.5071, 0.063], ["Se", 0.9925, 0.1731, 0.0015], ["Se", 0.9941, 0.1742, 0.1254], ["Mo", 0.4933, 0.8413, 0.0634], ["Se", 0.1589, 0.5066, 0.0011], ["Se", 0.1591, 0.5068, 0.1243], ["Mo", 0.4926, 0.3408, 0.0636], ["Se", 0.1585, 0.0075, 0.0016], ["Se", 0.1598, 0.0083, 0.1253], ["Mo", 0.659, 0.6731, 0.0635], ["Se", 0.3269, 0.3409, 0.001], ["Se", 0.3267, 0.342, 0.1256], ["Mo", 0.8272, 0.0072, 0.064], ["Se", 0.4934, 0.6747, 0.0011], ["Se", 0.4921, 0.6742, 0.1252], ["Mo", 0.659, 0.1741, 0.0641], ["Se", 0.3264, 0.8414, 0.0011], ["Se", 0.3261, 0.844, 0.1237], ["Mo", 0.8259, 0.5072, 0.0639], ["Se", 0.4944, 0.1758, 0.0012], ["Se", 0.4916, 0.1742, 0.1257], ["Mo", 0.9928, 0.8397, 0.0639], ["Se", 0.6598, 0.5071, 0.0015], ["Se", 0.6591, 0.5076, 0.1258], ["Mo", 0.992, 0.3398, 0.0633], ["Se", 0.662, 0.0084, 0.0027], ["Se", 0.6595, 0.007, 0.1262], ["Zn", 0.9165, 0.5816, 0.3075], ["O", 0.9861, 0.078, 0.8027], ["Ho", 0.0386, 0.7472, 0.8115], ["O", 0.7803, 0.388, 0.6625], ["Zn", 0.7106, 0.0669, 0.8834], ["Ho", 0.7001, 0.9354, 0.6713], ["O", 0.2601, 0.51, 0.3394], ["O", 0.8028, 0.9881, 0.9098], ["Zn", 0.3758, 0.222, 0.565], ["Ho", 0.7347, 0.7002, 0.3809], ["O", 0.136, 0.9344, 0.7664], ["Ho", 0.3472, 0.9367, 0.7336], ["Zn", 0.7011, 0.3312, 0.3637], ["Zn", 0.582, 0.4939, 0.2854], ["Zn", 0.0816, 0.7387, 0.6823], ["O", 0.7679, 0.6207, 0.3037], ["O", 0.2305, 0.9607, 0.4517], ["O", 0.8462, 0.2742, 0.868], ["O", 0.6087, 0.4957, 0.6161], ["O", 0.1249, 0.3626, 0.5112], ["O", 0.6916, 0.0403, 0.5025], ["O", 0.6244, 0.2585, 0.295], ["Ho", 0.5925, 0.9272, 0.3595], ["O", 0.5539, 0.7164, 0.3434], ["O", 0.1633, 0.1239, 0.88], ["O", 0.3973, 0.7909, 0.6288], ["Zn", 0.395, 0.9659, 0.8475], ["O", 0.3327, 0.5188, 0.5831], ["O", 0.6883, 0.0615, 0.6098], ["O", 0.641, 0.753, 0.621], ["O", 0.897, 0.9156, 0.2434], ["Zn", 0.5845, 0.8615, 0.4688], ["O", 0.0823, 0.3651, 0.6431], ["Zn", 0.7977, 0.0273, 0.5542], ["Zn", 0.0315, 0.2448, 0.4548], ["O", 0.1148, 0.7012, 0.3957], ["O", 0.4028, 0.0968, 0.8019], ["Zn", 0.0366, 0.0877, 0.3702], ["O", 0.3754, 0.5317, 0.6928], ["O", 0.5337, 0.2206, 0.5889], ["O", 0.5211, 0.0169, 0.899], ["O", 0.473, 0.2158, 0.3922], ["Zn", 0.5695, 0.8637, 0.7957], ["O", 0.1022, 0.1408, 0.2995], ["O", 0.4638, 0.1768, 0.7028], ["O", 0.891, 0.7588, 0.4433], ["Ho", 0.5387, 0.0511, 0.5521], ["O", 0.2654, 0.591, 0.4429], ["O", 0.3186, 0.2761, 0.6274], ["O", 0.0414, 0.2639, 0.3799], ["Ho", 0.3522, 0.5081, 0.4958], ["O", 0.9139, 0.2453, 0.2376], ["Zn", 0.8649, 0.5828, 0.461], ["Zn", 0.732, 0.2002, 0.46], ["Zn", 0.432, 0.06, 0.4314], ["Zn", 0.7402, 0.758, 0.2468], ["Zn", 0.9528, 0.5965, 0.5737], ["Ho", 0.2183, 0.5958, 0.7893], ["Ho", 0.7488, 0.6608, 0.6695], ["O", 0.3982, 0.8377, 0.3096], ["O", 0.5195, 0.8876, 0.7242], ["O", 0.837, 0.8846, 0.5336], ["O", 0.53, 0.7147, 0.517], ["Ho", 0.0655, 0.9227, 0.287], ["Zn", 0.1955, 0.0892, 0.4851], ["O", 0.2217, 0.9315, 0.6606], ["O", 0.1741, 0.1736, 0.7196], ["Zn", 0.0709, 0.8611, 0.4046], ["O", 0.0253, 0.6173, 0.5021], ["Zn", 0.9994, 0.4344, 0.5109], ["O", 0.8644, 0.139, 0.7049], ["O", 0.1267, 0.3816, 0.7604], ["Zn", 0.3028, 0.3889, 0.7428], ["Zn", 0.4373, 0.4721, 0.6334], ["Ho", 0.1582, 0.2813, 0.5814], ["O", 0.1045, 0.6631, 0.6187], ["Ho", 0.9417, 0.9233, 0.7454], ["Ho", 0.0868, 0.4881, 0.3849], ["O", 0.5019, 0.5376, 0.4324], ["Zn", 0.8371, 0.4319, 0.8357], ["O", 0.2094, 0.6899, 0.7193], ["O", 0.312, 0.7115, 0.218], ["O", 0.5665, 0.6247, 0.2418], ["O", 0.5726, 0.2008, 0.4888], ["Zn", 0.2445, 0.8153, 0.3471], ["Ho", 0.2325, 0.5853, 0.6503], ["O", 0.6857, 0.1532, 0.3899], ["O", 0.0425, 0.8256, 0.8873], ["Ho", 0.2293, 0.1441, 0.8005], ["Ho", 0.6472, 0.6103, 0.7956], ["Ho", 0.5412, 0.3719, 0.4499], ["Ho", 0.6951, 0.6676, 0.5509], ["Ho", 0.238, 0.769, 0.4697], ["Zn", 0.4792, 0.7302, 0.5842], ["O", 0.1765, 0.0846, 0.5573], ["O", 0.9479, 0.8902, 0.3569], ["O", 0.2317, 0.9795, 0.3444], ["O", 0.4514, 0.8967, 0.4293], ["Ho", 0.4088, 0.1674, 0.3147], ["Ho", 0.8579, 0.2669, 0.6334], ["Zn", 0.2863, 0.1325, 0.675], ["O", 0.8565, 0.7863, 0.8137], ["O", 0.4123, 0.3546, 0.3038], ["O", 0.9279, 0.6818, 0.7238], ["Zn", 0.491, 0.7015, 0.7226], ["O", 0.8928, 0.9026, 0.6665], ["O", 0.7843, 0.3298, 0.7692], ["O", 0.6926, 0.4682, 0.8318], ["Zn", 0.0643, 0.2485, 0.7], ["O", 0.9024, 0.4162, 0.333], ["Ho", 0.3985, 0.6379, 0.2766], ["Zn", 0.2681, 0.8467, 0.6046], ["O", 0.7703, 0.0697, 0.3096], ["Zn", 0.8281, 0.4817, 0.7256], ["O", 0.6898, 0.0377, 0.8107], ["Zn", 0.267, 0.8276, 0.252], ["O", 0.7008, 0.5037, 0.5088], ["O", 0.4041, 0.3518, 0.789], ["O", 0.3584, 0.3098, 0.5034], ["O", 0.0273, 0.5542, 0.8213], ["Zn", 0.918, 0.085, 0.2668], ["Ho", 0.941, 0.9564, 0.873], ["O", 0.6501, 0.4956, 0.7288], ["O", 0.0433, 0.0827, 0.4476], ["O", 0.287, 0.0092, 0.2446], ["O", 0.7337, 0.4898, 0.4039], ["O", 0.3393, 0.8861, 0.5386], ["O", 0.2783, 0.8114, 0.8107], ["O", 0.4633, 0.6714, 0.7981], ["Zn", 0.5872, 0.3209, 0.655], ["Ho", 0.8823, 0.2062, 0.7858], ["O", 0.8641, 0.3865, 0.564], ["Zn", 0.6842, 0.3617, 0.5509], ["O", 0.6908, 0.7689, 0.7305], ["O", 0.8782, 0.7076, 0.5955], ["Zn", 0.8599, 0.2039, 0.3637], ["O", 0.7164, 0.8788, 0.4184], ["O", 0.083, 0.7358, 0.2842], ["Zn", 0.8719, 0.9152, 0.4615], ["Zn", 0.4043, 0.5893, 0.3882], ["O", 0.9205, 0.3403, 0.448], ["Zn", 0.2303, 0.3345, 0.3008], ["Ho", 0.9885, 0.9362, 0.5943], ["O", 0.2427, 0.437, 0.2402], ["Ho", 0.5662, 0.2965, 0.7746], ["Zn", 0.7682, 0.2372, 0.2757], ["O", 0.9555, 0.1207, 0.5937], ["H", 0.1514, 0.4138, 0.2329], ["H", 0.9095, 0.2517, 0.2017], ["H", 0.3033, 0.0389, 0.2102], ["H", 0.244, 0.6431, 0.197], ["H", 0.0862, 0.8195, 0.9171], ["H", 0.4873, 0.9599, 0.9282], ["H", 0.2147, 0.1302, 0.9094], ["H", 0.9106, 0.3079, 0.895]]}, "structure_after_r2scan": {"lattice_angstrom": [[11.46, 0.0, 0.0], [-5.73, 9.924, 0.0], [0.0, 0.0, 26.668]], "sites_fractional": [["Mo", 0.1836, 0.7137, 0.0663], ["Se", 0.8484, 0.3793, 0.004], ["Se", 0.851, 0.38, 0.129], ["Mo", 0.3518, 0.0491, 0.0664], ["Se", 0.0166, 0.7132, 0.0049], ["Se", 0.018, 0.7136, 0.1297], ["Mo", 0.1855, 0.2154, 0.0661], ["Se", 0.8515, 0.8797, 0.0043], ["Se", 0.8499, 0.879, 0.1295], ["Mo", 0.352, 0.5472, 0.0661], ["Se", 0.0165, 0.2115, 0.0034], ["Se", 0.0194, 0.2137, 0.128], ["Mo", 0.5173, 0.8801, 0.0667], ["Se", 0.1838, 0.5464, 0.0037], ["Se", 0.1818, 0.5438, 0.1267], ["Mo", 0.5178, 0.3815, 0.0672], ["Se", 0.1837, 0.0467, 0.0046], ["Se", 0.1844, 0.0484, 0.1288], ["Mo", 0.6843, 0.7139, 0.0667], ["Se", 0.3524, 0.381, 0.0039], ["Se", 0.3512, 0.3816, 0.1294], ["Mo", 0.852, 0.0456, 0.0668], ["Se", 0.5188, 0.7149, 0.0039], ["Se", 0.5171, 0.7136, 0.1291], ["Mo", 0.6836, 0.2137, 0.0673], ["Se", 0.3505, 0.8811, 0.0044], ["Se", 0.3508, 0.8822, 0.1282], ["Mo", 0.8509, 0.5469, 0.067], ["Se", 0.5188, 0.2164, 0.0049], ["Se", 0.5171, 0.2143, 0.1297], ["Mo", 0.0167, 0.8794, 0.0673], ["Se", 0.6848, 0.5475, 0.0045], ["Se", 0.6848, 0.5482, 0.1296], ["Mo", 0.0156, 0.3782, 0.0655], ["Se", 0.6863, 0.0478, 0.0058], ["Se", 0.6845, 0.046, 0.1294], ["Zn", 0.9028, 0.5632, 0.3083], ["O", 0.9628, 0.0812, 0.7995], ["Ho", 0.9639, 0.7088, 0.8097], ["O", 0.7619, 0.3627, 0.6595], ["Zn", 0.7069, 0.0707, 0.8919], ["Ho", 0.7167, 0.9388, 0.6628], ["O", 0.2553, 0.5015, 0.3401], ["O", 0.7986, 0.9882, 0.9127], ["Zn", 0.3686, 0.2099, 0.5639], ["Ho", 0.7203, 0.6748, 0.3833], ["O", 0.1106, 0.9085, 0.7763], ["Ho", 0.3554, 0.9342, 0.7357], ["Zn", 0.6885, 0.3146, 0.3616], ["Zn", 0.5656, 0.4813, 0.2858], ["Zn", 0.0781, 0.7405, 0.6852], ["O", 0.7519, 0.6033, 0.3056], ["O", 0.2239, 0.944, 0.4555], ["O", 0.8402, 0.2653, 0.8631], ["O", 0.6149, 0.5037, 0.6047], ["O", 0.1179, 0.3473, 0.511], ["O", 0.6802, 0.028, 0.4985], ["O", 0.6099, 0.2356, 0.2929], ["Ho", 0.5955, 0.9141, 0.3602], ["O", 0.5508, 0.6999, 0.3429], ["O", 0.1429, 0.1074, 0.8756], ["O", 0.3883, 0.7463, 0.6389], ["Zn", 0.4544, 0.9994, 0.8441], ["O", 0.3307, 0.491, 0.5789], ["O", 0.6817, 0.0605, 0.6063], ["O", 0.6532, 0.7606, 0.6121], ["O", 0.8925, 0.8963, 0.2457], ["Zn", 0.5765, 0.8453, 0.4689], ["O", 0.078, 0.3485, 0.6421], ["Zn", 0.7907, 0.0209, 0.5491], ["Zn", 0.0253, 0.2352, 0.4533], ["O", 0.1205, 0.6942, 0.3983], ["O", 0.3986, 0.0986, 0.8013], ["Zn", 0.0344, 0.078, 0.37], ["O", 0.3942, 0.5325, 0.6863], ["O", 0.5295, 0.2141, 0.5864], ["O", 0.5393, 0.0703, 0.9071], ["O", 0.4693, 0.2079, 0.3891], ["Zn", 0.5372, 0.8399, 0.7915], ["O", 0.0981, 0.1264, 0.3001], ["O", 0.4492, 0.1585, 0.7068], ["O", 0.8758, 0.7373, 0.4458], ["Ho", 0.5354, 0.0486, 0.5477], ["O", 0.2631, 0.5794, 0.4441], ["O", 0.3135, 0.2584, 0.6281], ["O", 0.0381, 0.2567, 0.3787], ["Ho", 0.3463, 0.4896, 0.4948], ["O", 0.888, 0.2126, 0.2361], ["Zn", 0.8588, 0.5632, 0.4623], ["Zn", 0.723, 0.1909, 0.4566], ["Zn", 0.4215, 0.0504, 0.4305], ["Zn", 0.7345, 0.7397, 0.2534], ["Zn", 0.9678, 0.6006, 0.5738], ["Ho", 0.2223, 0.6137, 0.7934], ["Ho", 0.7451, 0.6601, 0.6612], ["O", 0.4007, 0.8244, 0.3127], ["O", 0.5398, 0.9073, 0.7188], ["O", 0.8349, 0.8832, 0.5278], ["O", 0.5192, 0.6964, 0.5153], ["Ho", 0.0588, 0.9035, 0.2904], ["Zn", 0.1973, 0.0866, 0.4834], ["O", 0.2306, 0.9213, 0.6644], ["O", 0.1427, 0.1318, 0.7203], ["Zn", 0.063, 0.8386, 0.4067], ["O", 0.0276, 0.608, 0.5023], ["Zn", 0.9915, 0.4196, 0.5122], ["O", 0.8644, 0.1326, 0.7032], ["O", 0.1617, 0.4317, 0.7441], ["Zn", 0.3375, 0.4404, 0.7502], ["Zn", 0.4393, 0.4517, 0.6307], ["Ho", 0.1535, 0.2709, 0.5817], ["O", 0.1018, 0.6474, 0.6257], ["Ho", 0.9448, 0.9321, 0.7407], ["Ho", 0.0851, 0.4816, 0.3861], ["O", 0.5032, 0.5257, 0.4319], ["Zn", 0.8396, 0.4217, 0.8293], ["O", 0.2089, 0.7031, 0.7256], ["O", 0.3184, 0.7189, 0.221], ["O", 0.5575, 0.6144, 0.2418], ["O", 0.5529, 0.1759, 0.4831], ["Zn", 0.2816, 0.8267, 0.3629], ["Ho", 0.2086, 0.5564, 0.6668], ["O", 0.6816, 0.1393, 0.387], ["O", 0.9795, 0.7962, 0.8852], ["Ho", 0.2226, 0.1315, 0.7989], ["Ho", 0.6376, 0.6198, 0.7815], ["Ho", 0.5397, 0.3566, 0.4507], ["Ho", 0.6969, 0.6659, 0.5416], ["Ho", 0.2362, 0.7551, 0.4738], ["Zn", 0.4654, 0.6963, 0.5857], ["O", 0.1698, 0.0778, 0.5566], ["O", 0.9456, 0.875, 0.3604], ["O", 0.2309, 0.9621, 0.3464], ["O", 0.4368, 0.8811, 0.4244], ["Ho", 0.3971, 0.1538, 0.3135], ["Ho", 0.8599, 0.2571, 0.6287], ["Zn", 0.2695, 0.1136, 0.6749], ["O", 0.8251, 0.7965, 0.8062], ["O", 0.3979, 0.3384, 0.3018], ["O", 0.9095, 0.6698, 0.7194], ["Zn", 0.4891, 0.7212, 0.7024], ["O", 0.8976, 0.8969, 0.6622], ["O", 0.7628, 0.3135, 0.7659], ["O", 0.738, 0.5128, 0.8164], ["Zn", 0.0726, 0.2514, 0.7053], ["O", 0.8988, 0.4064, 0.3368], ["Ho", 0.394, 0.6305, 0.2783], ["Zn", 0.2762, 0.822, 0.6114], ["O", 0.7659, 0.0521, 0.3099], ["Zn", 0.8054, 0.469, 0.7203], ["O", 0.6439, 0.0164, 0.8192], ["Zn", 0.2497, 0.8049, 0.2636], ["O", 0.6969, 0.4877, 0.5077], ["O", 0.3938, 0.3431, 0.7888], ["O", 0.3506, 0.2894, 0.4994], ["O", 0.0288, 0.5621, 0.8232], ["Zn", 0.914, 0.0669, 0.2668], ["Ho", 0.9215, 0.954, 0.8669], ["O", 0.6332, 0.4869, 0.7209], ["O", 0.0426, 0.0755, 0.4456], ["O", 0.2744, 0.99, 0.2485], ["O", 0.7268, 0.474, 0.4031], ["O", 0.3454, 0.8627, 0.5444], ["O", 0.3562, 0.8293, 0.8102], ["O", 0.4474, 0.6417, 0.7886], ["Zn", 0.5725, 0.2555, 0.6566], ["Ho", 0.8238, 0.1617, 0.7817], ["O", 0.8658, 0.3888, 0.5666], ["Zn", 0.6918, 0.3953, 0.5699], ["O", 0.6834, 0.7671, 0.7191], ["O", 0.88, 0.7045, 0.5896], ["Zn", 0.8594, 0.2066, 0.3592], ["O", 0.7063, 0.8603, 0.4179], ["O", 0.0577, 0.7142, 0.2801], ["Zn", 0.872, 0.9066, 0.4559], ["Zn", 0.4006, 0.5791, 0.3894], ["O", 0.9139, 0.3297, 0.4487], ["Zn", 0.2179, 0.3234, 0.3012], ["Ho", 0.9793, 0.9284, 0.5879], ["O", 0.2327, 0.4331, 0.2414], ["Ho", 0.5553, 0.2984, 0.7718], ["Zn", 0.7348, 0.1903, 0.2725], ["O", 0.9418, 0.1106, 0.5927], ["H", 0.1432, 0.4164, 0.2344], ["H", 0.9065, 0.243, 0.2019], ["H", 0.2883, 0.0112, 0.2132], ["H", 0.2526, 0.6466, 0.2004], ["H", 0.0378, 0.7962, 0.9109], ["H", 0.4891, 0.009, 0.9341], ["H", 0.1884, 0.1039, 0.9055], ["H", 0.9184, 0.3011, 0.8846]]}, "definitions": "The barrier for holes is the channel's valence edge less the insulator's, and that for electrons is the insulator's conduction edge less the channel's. By our own rule, the glass's valence edge passes over one filled level for every 20 anions, which in oxides usually puts it 0.2 to 0.7 eV under the highest, and with nitrogen can put it further. Its conduction edge passes over up to as many empty levels that are spread over fewer than ten atoms.", "run_times": ["r²SCAN and HSE06 on the channel in our DFT code, 2 runs (3 to 12 atoms): 10 to 58 s each on 16 vCPUs (AMD EPYC).", "melt, quench and vibrations of the glass with PET-MAD, 6 runs (121 atoms): 2,553 to 4,402 s each on 4 vCPUs (AMD EPYC).", "r²SCAN relaxation of the glass in our DFT code, 6 runs (121 atoms): 184 to 1,174 s each on 16 vCPUs (AMD EPYC, Intel Xeon).", "levels of the glass in our DFT code, once with HSE06 and twice with dielectric-dependent PBE0, 6 runs (121 atoms): 358 to 782 s each on 16 vCPUs (AMD EPYC, Intel Xeon).", "melt and quench of the film with PET-MAD, 16 runs (155 atoms): 1,091 to 3,408 s each on 4 vCPUs (AMD EPYC, Intel Xeon).", "relaxation of the sheet on the film with PET-MAD and D3, 16 runs (191 atoms): 357 to 1,257 s each on 4 vCPUs (AMD EPYC).", "r²SCAN+rVV10 relaxation of the stack in our DFT code, 15 runs (191 atoms): 108 to 207 s each on 16 vCPUs (AMD EPYC, Intel Xeon).", "r²SCAN+rVV10 relaxation of the stack in our DFT code, with no result as it stopped with an error, 2 runs: 289 to 311 s each on 16 vCPUs (AMD EPYC)."]}